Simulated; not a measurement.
{"formula": "Sr2IrNbO6", "space_group": "P2_1/m", "property": "orbital make-up of the electronic states", "method": {"name": "r²SCAN, with Löwdin's projections of the states", "program": "our DFT code", "known_error": "In our tests on 61 crystals, our DFT code and VASP agreed within 0.05 eV on a centre and 1 point on a share nine times in ten, but another choice of orbitals often changes a share by 10 to 60% of itself, and typically moves a centre by 0.1 eV, or by 0.3 for an early metal's d and 0.7 for a metal's p."}, "notes": ["Our DFT code projects the states on free atoms' orbitals, made orthogonal by Löwdin's method, and our own script averages over energy, so counts and shares are approximate.", "A shell's centre is the mean energy of the middle 80% of its filled states, over all its element's atoms, and its marks are the means around their 10% and 90% points. Its count includes its share of the bonds, so a formally empty shell has one too.", "What a shell has below the lowest energy that is counted, as in the 2s bands of N, O and F, is left out, so its count can be short.", "Energies are from the valence-band top, and states are counted down to −12 eV. A shell may have gaps between its marks, so its centre is a mean and needn't be a level. Weight in a distant band can pull a mark far out, and the centre too.", "The shares of the highest filled and the lowest empty state are means over any states that are degenerate with them. Those within 0.3 eV can differ, since a flatter band nearby can outweigh that state.", "The rest of the states lies in shells that aren't named, such as most elements' outer s, or in no orbital, as between the atoms. Most metals' empty p shells aren't projected on, so their neighbours' counts and shares take in part of that weight.", "The empty d shell of Sr is projected on for the shares, and not for the counts.", "The d shell of Sr is wide enough to take in part of the neighbours' states, so its weight in the filled states can be too high.", "These states are calculated without spin–orbit coupling, which would split Ir 5d.", "The remaining notes are on the crystal's structure and ground state.", "With spin–orbit coupling a gap in r²SCAN is usually too narrow, so it needn't be nearer the real one than the gap without."], "caution": "The crystal's structure or ground state is in some doubt; see the notes after the results.", "values": {"filled_shells": {"Ir 5d": {"electrons_per_atom": 7.0, "centre_eV": -3.15, "lower_mark_eV": -7.1, "upper_mark_eV": -0.5}, "Nb 4d": {"electrons_per_atom": 2.7, "centre_eV": -6.21, "lower_mark_eV": -7.9, "upper_mark_eV": -2.5}, "O 2p": {"electrons_per_atom": 5.0, "centre_eV": -4.94, "lower_mark_eV": -7.3, "upper_mark_eV": -2.7}}, "shares_within_0.3_eV_of_the_valence_band_top_percent": {"Ir 5d": 59, "O 2p": 35, "Sr 4d": 3, "Nb 4d": 2, "the rest": 2}, "shares_within_0.3_eV_of_the_conduction_band_bottom_percent": {"Nb 4d": 66, "O 2p": 22, "Ir 5d": 6, "Sr 4d": 2, "the rest": 3}, "shares_of_the_highest_filled_state_percent": {"Ir 5d": 61, "O 2p": 34, "Sr 4d": 3, "the rest": 2}, "shares_of_the_lowest_empty_state_percent": {"Nb 4d": 75, "O 2p": 20, "Sr 4d": 3, "the rest": 1}}, "structure": {"cell": {"a": 5.602, "b": 8.011, "c": 5.639, "beta": 89.75}, "sites": [["Sr", "2e", 0.0011, 0.25, 0.5077], ["Sr", "2e", 0.5069, 0.25, 0.0044], ["Ir", "2a", 0, 0, 0], ["Nb", "2d", 0.5, 0, 0.5], ["O", "2e", 0.5221, 0.25, 0.4586], ["O", "2e", 0.9458, 0.25, 0.0785], ["O", "4f", 0.2452, 0.5092, 0.2641], ["O", "4f", 0.2639, 0.0352, 0.7541]], "relaxed_in": "r²SCAN", "starting_structure": "a calculated one from the Open Quantum Materials Database"}, "ground_state": {"method": "r²SCAN", "program": "our DFT code", "energy_above_hull_meV_per_atom": 31, "magnetic_order": "none"}, "notes_on_the_results": {"notes": ["The remaining notes are on the crystal's structure and ground state.", "In our tests on compounds of Rh, Ir, Pd, Pt or Au with oxygen or a halogen, so narrow a gap in r²SCAN was typically 45 to 65% narrower than HSE06's, which may itself be too wide."]}, "run_times": {"this_property": ["Our DFT code, r²SCAN single point with density of states, 2 runs (20 atoms, 100 k-points, 700-point k-mesh for the density of states): 41 to 47 s each on 16 vCPUs (AMD EPYC).", "Of these, the runs added for the analysis of the shells (methods run: r²SCAN) used 11 vCPU-minutes.", "Of these, the runs added for the analysis of the band edges (methods run: r²SCAN) used 13 vCPU-minutes.", "A calculation may also rest on runs that weren't added for it."]}}